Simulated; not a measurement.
{"material": "amorphous Ge₁₆In₁₂Te₇₂", "family": "selector and phase-change alloys", "design": {"base": "Te", "second": "In", "second_percent": 12, "third": "Ge", "third_percent": 16, "fourth": null, "fourth_percent": 0}, "nominal_atomic_percent": {"Ge": 16.0, "In": 12.0, "Te": 72.0}, "method": "One cell of this glass, which learned potentials quenched from the melt and DFT then relaxed. One cell's values scatter about the glass's. The melts were cooled under a load, which was chosen to bring six trial glasses near their measured densities. So fast a quench leaves more disorder than a real glass has, and the composition may really crystallise or unmix. VASP then calculated the cells in r²SCAN+rVV10 at one k-point, without spin. A cell counts as relaxed if no force is over 0.15 eV/Å. A learned potential proposes how the ions follow a strain or a field, and directions in which it slides are pinned. That can leave one cell's modulus a fifth too high. The moduli are Voigt's averages, an upper bound. Neighbours are counted within 0.4 Å of the sum of their covalent radii but not across four-membered rings, and their means are over the atoms. The mean bond length averages each kind of bond's median. The formation energy is from the elements' crystals and molecules, whose runs had their own cutoff and k-meshes, with no correction. The electrons' responses are plain r²SCAN's. The spectrum is of independent electrons on a finer mesh, with the empty bands raised by HSE06's shift. Tauc's line is fitted where α is 100,000 to 400,000 per cm. The index is at 1550 nm, from that spectrum alone. The index leaves out the defects' absorption, below the Tauc gap or under 0.25 eV in r²SCAN. A nearly gapless cell's index can be a fifth from the others'.", "check_against_measurements": {"summary": "Against measurements on chalcogenide films and glasses, this method's mean error, and its root-mean-square error in a change, were: density 3% low and 4% (32 cases, and 1 with no value); Young's modulus 14% low and 20% (32 cases); index 7% high and 11% (18 cases); dielectric constant κ 4% high and 24% (8 cases, and 2 with no value); Tauc gap 22% low and 29% (27 cases). Over amorphous materials of all sorts, they were 1% high and 2% for 50 bond lengths, and 1% high and 13% for 53 coordination numbers. Between like materials the Tauc gap did no better than predicting no change. There were too few cases to judge dielectric constant κ. No formation energy or thermal conductivity was compared.", "properties": {"density": {"bar": "met", "least_change_taken_as_resolved": "10%"}, "Young's modulus": {"bar": "missed, with an error in a change of 20%, against a bar of 13% and 44% for predicting no change", "least_change_taken_as_resolved": "22%"}, "refractive index": {"bar": "missed, with an error in a change of 11%, against a bar of 3.5% and 22% for predicting no change", "least_change_taken_as_resolved": "13%"}, "mean bond length": {"bar": "missed, with an error in a change of 2.7% among films, against a bar of 2% and 22% for predicting no change", "least_change_taken_as_resolved": "4%"}, "mean coordination number": {"bar": "missed, with an error in a change of 13% (15% among films), against a bar of 10% and 69% for predicting no change", "least_change_taken_as_resolved": "17%"}}, "failed": {"Tauc gap, between like materials": "an error in a change of 29%, against a bar of 9% and 24% for predicting no change"}}, "atoms_in_the_cell": {"Ge": 16, "In": 12, "Te": 72}, "density_g_per_cm3": 5.582, "youngs_modulus_gpa": 21.881, "mean_coordination": 2.92, "mean_bond_length_angstrom": 2.788, "formation_energy_ev_per_atom": -0.045, "refractive_index": 4.26, "tauc_gap_ev": 0.708, "bulk_modulus_gpa": 17.68, "shear_modulus_gpa": 8.456, "hse06_gap_between_levels_at_gamma_ev": 0.969, "failures": ["It gave no response to a field. The electrons didn't reach self-consistency."], "structure_from_the_learned_potential": {"cubic_cell_side_angstrom": 15.089, "positions_angstrom": {"Ge": [[0.149, 10.654, 12.49], [8.22, 12.118, 7.304], [12.165, 2.791, 4.39], [1.647, 9.81, 3.319], [5.002, 11.261, 4.954], [4.693, 2.23, 3.84], [0.665, 10.384, 8.578], [4.145, 3.068, 7.192], [8.751, 13.431, 14.25], [5.764, 8.011, 13.566], [14.899, 5.113, 8.56], [6.625, 1.392, 0.091], [8.523, 2.169, 3.955], [7.339, 4.625, 11.721], [11.863, 3.259, 0.025], [7.226, 5.047, 8.261]], "In": [[0.746, 3.651, 0.369], [2.045, 13.457, 10.347], [0.727, 1.307, 5.101], [3.314, 1.338, 12.915], [14.19, 1.696, 12.776], [12.789, 7.774, 9.136], [6.224, 14.167, 11.267], [12.807, 5.267, 12.03], [8.782, 10.222, 9.102], [6.111, 5.82, 4.373], [2.142, 8.152, 14.92], [11.285, 10.655, 3.949]], "Te": [[1.544, 6.67, 7.291], [14.543, 3.759, 4.812], [2.953, 2.012, 1.574], [7.407, 7.391, 11.647], [11.355, 13.554, 13.817], [2.681, 10.977, 11.717], [15.027, 6.449, 10.796], [5.102, 3.188, 13.967], [10.794, 9.015, 7.421], [8.871, 13.745, 1.768], [11.207, 13.209, 9.417], [11.577, 10.874, 14.845], [1.285, 0.002, 2.63], [14.51, 14.283, 11.369], [8.563, 10.744, 14.555], [14.716, 8.702, 6.825], [0.219, 11.787, 4.287], [1.361, 3.363, 12.648], [6.776, 8.64, 7.568], [8.166, 6.535, 6.252], [9.919, 11.617, 11.265], [12.481, 5.304, 7.742], [5.866, 11.528, 10.263], [12.142, 0.193, 4.102], [5.82, 14.041, 14.102], [13.528, 5.362, 14.749], [13.178, 1.364, 8.663], [11.512, 7.749, 11.835], [3.277, 0.799, 6.261], [13.763, 10.684, 10.286], [3.646, 4.577, 5.086], [9.431, 7.461, 13.822], [9.898, 8.342, 3.179], [6.934, 3.756, 2.588], [11.169, 4.22, 2.462], [1.547, 12.639, 7.706], [3.415, 9.148, 5.226], [5.761, 14.156, 2.792], [1.961, 6.051, 1.827], [5.581, 12.411, 7.4], [5.241, 7.974, 2.738], [2.523, 8.971, 9.702], [9.267, 4.94, 9.772], [9.167, 14.459, 8.026], [6.943, 0.312, 5.03], [6.715, 2.645, 7.452], [5.758, 10.628, 13.661], [3.384, 13.17, 3.937], [0.589, 2.632, 8.822], [3.48, 4.061, 9.498], [12.52, 10.998, 6.486], [9.983, 3.184, 5.939], [6.818, 6.855, 0.604], [5.037, 6.399, 8.841], [13.902, 1.421, 0.5], [2.928, 13.927, 14.118], [14.81, 12.883, 13.812], [3.904, 0.458, 10.241], [8.818, 1.463, 13.554], [13.191, 11.582, 2.131], [12.013, 2.681, 11.318], [2.931, 10.481, 1.149], [7.119, 10.232, 3.664], [14.672, 8.587, 13.881], [9.084, 4.412, 13.801], [0.106, 7.673, 3.102], [11.471, 7.866, 0.979], [8.292, 0.911, 10.87], [8.923, 12.248, 4.758], [9.983, 1.227, 1.937], [13.865, 14.705, 6.311], [3.54, 6.995, 12.818]]}}, "structure_relaxed_by_dft": {"cubic_cell_side_angstrom": 15.167, "positions_angstrom": {"Ge": [[15.126, 10.557, 12.433], [8.319, 11.864, 7.575], [12.282, 2.875, 4.424], [1.632, 9.834, 3.343], [5.082, 11.299, 5.011], [4.685, 2.212, 3.83], [0.744, 10.487, 8.579], [4.094, 3.123, 7.164], [8.53, 13.504, 14.768], [5.707, 8.098, 13.65], [14.988, 5.11, 8.488], [6.758, 1.596, 0.088], [8.525, 2.231, 4.058], [7.344, 4.686, 11.797], [11.93, 3.177, 15.142], [7.233, 5.092, 8.234]], "In": [[0.752, 3.621, 0.264], [2.215, 13.617, 10.931], [0.758, 1.264, 5.032], [3.529, 1.605, 12.725], [14.34, 1.594, 12.773], [13.014, 7.821, 8.941], [6.348, 14.136, 11.469], [12.736, 5.178, 12.038], [8.969, 9.924, 9.542], [6.033, 5.886, 4.321], [1.998, 8.174, 14.929], [11.37, 10.682, 3.99]], "Te": [[1.63, 6.722, 7.328], [14.705, 3.774, 4.79], [2.991, 1.983, 1.516], [7.328, 7.482, 11.686], [10.874, 13.848, 13.668], [2.502, 10.821, 11.824], [14.951, 6.429, 10.762], [5.09, 3.406, 14.178], [10.88, 9.044, 7.414], [9.257, 13.857, 2.079], [11.286, 13.064, 9.475], [11.448, 11.113, 15.071], [1.307, 15.15, 2.562], [14.544, 14.245, 11.377], [8.54, 10.895, 14.995], [14.891, 8.8, 6.753], [0.231, 11.829, 4.312], [1.341, 3.427, 12.584], [6.834, 8.699, 7.513], [8.15, 6.553, 6.172], [10.105, 11.812, 11.595], [12.592, 5.332, 7.607], [5.944, 11.312, 11.12], [12.183, 0.267, 4.1], [5.895, 14.228, 14.303], [13.541, 5.302, 14.749], [13.278, 1.365, 8.637], [11.512, 7.709, 11.748], [3.302, 0.815, 6.25], [13.771, 10.622, 10.168], [3.582, 4.571, 5.013], [9.506, 7.738, 13.7], [10.281, 8.211, 3.223], [6.956, 3.806, 2.612], [11.354, 4.264, 2.439], [1.675, 12.818, 8.055], [3.427, 9.198, 5.241], [6.03, 14.156, 2.87], [1.937, 6.088, 1.748], [5.684, 12.276, 7.433], [5.229, 8.079, 2.731], [2.429, 8.873, 9.723], [9.239, 5.169, 9.801], [9.21, 14.351, 8.149], [7.11, 0.252, 5.12], [6.656, 2.685, 7.489], [5.567, 10.757, 13.903], [3.588, 13.222, 3.885], [0.611, 2.626, 8.849], [3.421, 4.158, 9.436], [12.679, 11.001, 6.503], [10.059, 3.312, 5.95], [6.865, 7.044, 0.581], [5.081, 6.527, 8.732], [14.002, 1.36, 0.428], [2.743, 14.368, 13.886], [14.464, 12.703, 13.721], [4.207, 0.384, 10.189], [8.858, 1.762, 13.507], [13.288, 11.773, 2.246], [12.079, 2.541, 11.345], [2.804, 10.518, 1.08], [7.239, 10.213, 3.85], [14.575, 8.517, 13.892], [9.202, 4.633, 13.771], [0.125, 7.658, 3.16], [11.62, 8.274, 0.802], [8.499, 0.651, 10.853], [9.023, 12.176, 4.982], [10.029, 1.397, 2.031], [13.951, 14.801, 6.29], [3.513, 7.011, 12.887]]}}, "run_times": ["melt and quench on a learned NEP in LAMMPS, and an anneal on PET-MAD-S 1.6, 6 runs (100 atoms): 867 to 1,264 s each on 4 vCPUs (AMD EPYC).", "r²SCAN+rVV10 relaxation in VASP, 6 runs (100 atoms): 608 to 2,380 s each on 16 vCPUs (AMD EPYC, Intel Xeon).", "r²SCAN response to a field in VASP, with no result, 3 runs: 8,285 to 10,325 s each on 16 vCPUs (AMD EPYC).", "r²SCAN+rVV10 elastic constants in VASP, 6 runs (100 atoms): 800 to 1,812 s each on 16 vCPUs (AMD EPYC, Intel Xeon).", "HSE06 levels in VASP, 4 runs (100 atoms): 182 to 348 s each on 16 vCPUs (AMD EPYC).", "r²SCAN optical spectrum in VASP, 4 runs (100 atoms): 598 to 1,508 s each on 16 vCPUs (AMD EPYC).", "r²SCAN response to a field in VASP (100 atoms): 2,819 s on 16 vCPUs (AMD EPYC).", "r²SCAN+rVV10 force constants in VASP (100 atoms): 935 s on 16 vCPUs (Intel Xeon)."]}